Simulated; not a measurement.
{"formula": "Sr5(PO4)3Cl", "space_group": "P6_3/m", "property": "surface energy and band edges", "of": {"face": "(1 0 -1 2)", "termination": "O (out of Sr2O), with half a plane of Sr2O2 at 0.34 Å, O at 0.59 Å, half a plane of Sr2O2 at 0.86 Å, P at 0.97 Å, half a plane of Sr2O2 at 1.33 Å, 2 Sr (out of Sr2O) at 1.69 Å and O at 1.84 Å beneath it as cut"}, "method": {"name": "r²SCAN on a slab", "program": "dft"}, "notes": ["The cut isn't flat, but goes round some atoms.", "The cut breaks 15.2 Sr–O (2.52 to 2.89 Å) and 3.3 Sr–Cl (3.09 Å) bonds per nm², for the two new faces together.", "The slab is bare and stoichiometric. A learned potential (PET-OMat) chose its cut and starting positions, from which r²SCAN relaxed it, with its middle held.", "The remaining notes are on the crystal's structure and ground state.", "The gap in r²SCAN is typically 20 to 30% too narrow, by our tests."], "caution": "Some of these results are doubtful; see the notes after them.", "values": {"surface_energy_J_per_m2": null, "ionisation_energy_eV": null, "electron_affinity_eV": null}, "structure": {"cell": {"a": 9.898, "c": 7.191}, "sites": [["Sr", "4f", "1/3", "2/3", 0.0012], ["Sr", "6h", 0.008, 0.2572, 0.25], ["P", "6h", 0.4073, 0.3721, 0.25], ["O", "6h", 0.1435, 0.6622, 0.25], ["O", "6h", 0.533, 0.1209, 0.25], ["O", "12i", 0.0894, 0.3561, 0.5763], ["Cl", "2b", 0, 0, 0]], "relaxed_in": "r²SCAN", "starting_structure": "a measured one from the Crystallography Open Database", "slab": {"atoms": 252, "thickness_A": 19.9, "surface_cell": {"a": 9.9, "b": 18.59, "gamma": 90.0}}}, "ground_state": {"method": "r²SCAN", "program": "dft", "energy_above_hull_meV_per_atom": 0, "magnetic_order": "none"}, "notes_on_the_results": {"notes": ["More than 3.5 Å below the face, neighbouring atoms move 0.8 Å against each other as the slab relaxes, so it may no longer be a piece of this crystal. So its figures are unreliable, and none is given as a value."], "on_the_method": {"known_error": "None applies, since it gives no value."}}, "run_times": {"this_property": ["The learned potential PET-OMat, first guess at the structure, which DFT may not use (42 atoms): 8 s on 4 vCPUs (Intel Xeon).", "The learned potential PET-OMat, screening and relaxations of candidate slabs, 7 runs: from 11 s (at most 128 atoms) to 18 min (at most 200 atoms, 6 faces) on 16 vCPUs, summing to 49 min.", "r²SCAN relaxation in a fixed cell, 6 runs (cell with vacuum): from 57 s (84 atoms, 6 k-points, 6 steps) to 3.5 min (210 atoms, 3 k-points, 7 steps) on 16 vCPUs, summing to 13 min.", "r²SCAN single point, 18 runs: from 16 s (84 atoms, 4 k-points, cell with vacuum) to 12 min (210 atoms, 32 k-points, cell with vacuum) on 16 vCPUs, summing to 45 min.", "r²SCAN single point, 4 runs (42 atoms): from 18 s (3×3×3 k-mesh) to 39 s (30 k-points) on 4 vCPUs (AMD EPYC), summing to 1.8 min.", "r²SCAN single point with band energies, 3 runs (cell with vacuum): from 2.0 min (126 atoms, 9 k-points, bands at 14 k-points) to 8.4 min (210 atoms, 6 k-points, bands at 17 k-points) on 16 vCPUs, summing to 18 min.", "r²SCAN single point with band energies, 2 runs (42 atoms, bands at 1 k-point): 13 s (12 k-points) and 18 s (3×3×3 k-mesh) on 4 vCPUs (AMD EPYC).", "HSE06 single point, 2 runs: 26 s (42 atoms, 12 k-points) and 2.0 min (84 atoms, 4 k-points, cell with vacuum) on 16 vCPUs (Intel Xeon).", "Together these used 34 vCPU-hours.", "These runs were for 5 cuts of its faces together."]}}